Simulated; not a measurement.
{"formula": "Li2BaIrCl8", "space_group": "P-1", "property": "effective masses", "method": {"name": "r²SCAN+rVV10 without spin–orbit coupling or phonons, as the bare bands' conductivity masses, averaged over each edge's carriers at 300 K", "program": "The DFT code and BoltzTraP2 26.3.1"}, "notes": ["A carrier's mass is the harmonic mean over directions.", "The distance to the next band is the least at one k-point, among the states within 0.1 eV of the edge.", "Spin–orbit coupling on its heavy atoms can change the masses markedly.", "The moments are held in their order, which a real crystal may have lost at 300 K. Another order, even of nearly the same energy, can halve or double a heavy mass.", "The remaining notes are on the crystal's structure and ground state.", "The ground state's two gaps alone don't show whether spin–orbit coupling has inverted the bands.", "Without a U, the gap in r²SCAN+rVV10 of a compound with moments on an open d shell can be several times too narrow.", "With spin–orbit coupling a gap in r²SCAN+rVV10 is usually too narrow, unless the bands are inverted, so it needn't be nearer the real one than the gap without.", "The magnetic orders were compared without spin–orbit coupling, which is strong on Ir, and can change which is lowest.", "r²SCAN+rVV10 can choose the wrong magnetic order, or give one to a crystal that really has none."], "caution": "Some of these results are doubtful; see the notes after them.", "values": {"electron_mass_mₑ": 9.1, "electron_masses_by_direction_mₑ": {"at 4° from b": 4.0, "at 21° from c": 22, "at 16° from the normal to the bc plane": 28}, "electron_density_of_states_mass_mₑ": 6.0, "effective_density_of_conduction_states_at_300_K_per_cm3": 3.7e+20, "distance_to_the_next_conduction_band_of_its_spin_eV": 1.9, "hole_mass_mₑ": 7.3, "hole_masses_by_direction_mₑ": {"at 14° from [01−1]": 5.0, "at 14° from the normal to the bc plane": 6.2, "at 12° from [011]": 20}, "hole_density_of_states_mass_mₑ": 10, "effective_density_of_valence_states_at_300_K_per_cm3": 7.9e+20, "distance_to_the_next_valence_band_of_its_spin_eV": 0.0}, "structure": {"cell": {"a": 5.909, "b": 6.476, "c": 7.978, "alpha": 71.88, "beta": 83.89, "gamma": 86.16}, "sites": [["Li", "2i", 0.4765, 0.5192, 0.803], ["Ba", "1a", 0, 0, 0], ["Ir", "1g", 0, 0.5, 0.5], ["Cl", "2i", 0.0598, 0.5108, 0.7851], ["Cl", "2i", 0.1721, 0.8316, 0.3775], ["Cl", "2i", 0.3405, 0.3088, 0.4889], ["Cl", "2i", 0.4839, 0.7803, 0.9445]], "relaxed_in": "r²SCAN+rVV10", "starting_structure": "a calculated one from the Alexandria database"}, "ground_state": {"method": "r²SCAN+rVV10", "program": "dft", "energy_above_hull_meV_per_atom": 61, "magnetic_order": "antiferromagnetic"}, "notes_on_the_results": {"notes": ["The gap of these bands, 0.43 eV, is well under HSE06's, 1.48, so their edges may be other states than the real ones, or have other shapes.", "The magnetic cell is twice as large as the crystal's primitive cell. That folds the bands, so the next band can be the same one, brought from another wavevector."], "on_the_method": {"known_error": "We have no test on magnets or on bands as narrow as its electrons' and holes', whose masses depend strongly on the functional, and whose real carriers often hop as small polarons."}}, "run_times": {"this_property": ["r²SCAN+rVV10 single point with band energies, 5 runs (24 atoms, 72 k-points, spin-polarised): from 56 s (bands at 53 k-points) to 4.5 min (bands at 292 k-points) on 16 vCPUs (Intel Xeon), summing to 11 min.", "BoltzTraP2, band interpolation and Boltzmann transport (24 atoms, 14 bands, 511 irreducible k-points): 6 s on 4 vCPUs (Intel Xeon).", "Together these used 3.0 vCPU-hours."]}}